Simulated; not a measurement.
{"formula": "CsCaFe2Cl8", "space_group": "C2/m", "property": "relaxed structure and formation energy", "method": {"name": "r²SCAN+U+rVV10 (U = 2.5 eV on Fe)", "program": "dft", "known_error": "On oxides and halides with a U in our tests, it missed measured formation enthalpies by 0.03 eV per atom and volumes by 2% on average. Its competing phases and elements may have used any of our builds. Put on one zero, their energies agreed within 0.13 meV per atom in nine of ten, but about one magnetic run in fifty ended in another state."}, "notes": ["A learned potential took the relaxation's first steps, and DFT finished it. No distortion of lower symmetry was looked for, except any that an order of spins or orbitals brings, so the crystal may be unstable against one.", "The hull is built from a list of measured and predicted phases of these elements, in the same method. Most of those were relaxed by a learned potential and then loosely by DFT, which in a few left the potential's cell as it was.", "The energies of the metals with a U, and of O₂, F₂ and Cl₂, each have a shift that is fitted to measured formation enthalpies.", "The states at the Fermi level are averaged over about 0.1 eV.", "A label such as Cl1 counts that element's sites, in the structure's order.", "The formation energy is relative to bcc Cs, fcc Ca, Fe's fitted energy and Cl₂'s fitted energy.", "Our list of phases has no other structure of this formula, so none was compared.", "r²SCAN+U+rVV10 can choose the wrong magnetic order, or give one to a crystal that really has none."], "caution": "Some of these results are doubtful; see the notes after them.", "values": {"formation_energy_eV_per_atom": -1.67, "energy_above_hull_meV_per_atom": 94, "band_gap_eV": 0.0, "states_at_fermi_level_per_eV_per_atom": 0.74, "unenhanced_sommerfeld_coefficient_mJ_per_K2_per_mol_of_atoms": 1.75, "density_g_per_cm3": 2.62, "volume_Å3_per_atom": 30.02, "magnetic_order": "ferromagnetic", "kind_of_order_is_decided_in_this_method": false, "net_moment_μB_per_formula_unit": 9.0, "dimensions_of_bonding": 3, "is_polar": false, "nearest_neighbours_Å": {"Fe–Cl": 2.22, "Ca–Cl": 2.7, "Cs–Cl": 3.46}, "neighbours": {"Cs": "10 Cl (4 at 3.46, 2 at 3.69 and 4 at 4.08 Å)", "Ca": "6 Cl (2 at 2.70 and 4 at 2.74 Å) [CaCl₆ octahedron, angles 85 to 95°]", "Fe": "4 Cl (1 at 2.22, 1 at 2.26 and 2 at 2.28 Å) [FeCl₄ tetrahedron, angles 103 to 117°]", "Cl1": "1 Fe at 2.26 Å and 1 Ca at 2.70 Å", "Cl2": "1 Fe at 2.22 Å and 3 Cs (1 at 3.69 and 2 at 4.08 Å)", "Cl3": "1 Fe at 2.28 Å, 1 Ca at 2.74 Å and 1 Cs at 3.46 Å"}, "lowest_mixture_of_other_formulas": [{"formula": "Cs3Fe2Cl9", "space_group": "P6_3/mmc", "share_of_atoms": 0.389, "formation_energy_eV_per_atom": -1.696, "structure_is_from": "the Materials Project"}, {"formula": "CaCl2", "space_group": "Pbca", "share_of_atoms": 0.25, "formation_energy_eV_per_atom": -2.734, "structure_is_by_analogy": true}, {"formula": "FeCl2", "space_group": "C2/m", "share_of_atoms": 0.25, "formation_energy_eV_per_atom": -1.217, "structure_is_from": "the Materials Project"}, {"formula": "FeCl3", "space_group": "R-3", "share_of_atoms": 0.111, "formation_energy_eV_per_atom": -1.054, "structure_is_from": "the Materials Project"}], "energy_above_that_mixture_meV_per_atom": 94}, "structure": {"cell": {"a": 10.418, "b": 7.279, "c": 9.727, "beta": 102.41}, "sites": [["Cs", "2a", 0, 0, 0], ["Ca", "2c", 0, 0, 0.5], ["Fe", "4i", 0.4073, 0, 0.7153], ["Cl", "4i", 0.2606, 0, 0.5065], ["Cl", "4i", 0.3261, 0, 0.9083], ["Cl", "8j", 0.0429, 0.254, 0.7126]], "relaxed_in": "r²SCAN+U+rVV10 (U = 2.5 eV on Fe)", "before_relaxation": {"source": "a calculated one from the Alexandria database", "space_group": "C2/m", "cell": {"a": 10.875, "b": 7.405, "c": 10.247, "beta": 97.79}, "sites": [["Cs", "2a", 0, 0, 0], ["Ca", "2c", 0, 0, 0.5], ["Fe", "4i", 0.3901, 0, 0.7077], ["Cl", "4i", 0.2548, 0, 0.5211], ["Cl", "4i", 0.3158, 0, 0.8981], ["Cl", "8j", 0.0144, 0.252, 0.7024]]}}, "notes_on_the_results": {"notes": ["Through its 6 Cl, Ca shares corners with 6 Fe. Through its 4 Cl, Fe shares corners with 3 Ca. That count leaves out Cs.", "The CaCl₂ in the mixture lies 10 meV per atom below a measured form, which is in space group Pnnm (COD 1011280).", "The magnetic order is undecided, since the lowest states are too close to rank with confidence.", "Occupations of the d shells' natural orbitals, out of 1 for each spin, with U = 2.5 eV on Fe: Fe, majority 1.00 × 4, 0.99 and minority 0.60, 0.15 × 2, 0.13, 0.07.", "The electrons with a U may settle in several states, and this is the lowest that a search found in this cell.", "Its Fermi level lies about 0.1 eV above a gap of about 1.3 eV, with 1 electron between them for every 12 atoms, and about 0.1 eV below a gap of about 1.6 eV, with 1 hole between them for every 12 atoms.", "The crystal comes out as a metal with its U, which suits insulators: a U favours moments, and an order of charges or orbitals that would open a gap can be missed."]}, "run_times": {"relaxation_and_ground_state": ["The learned potential PET-OMat, first guess at the structure, which DFT may not use (12 atoms): 12 s on 4 vCPUs (AMD EPYC).", "r²SCAN+U+rVV10 single point, 5 runs (12 atoms, spin-polarised): from 17 s (18 k-points, light settings) to 39 s (30 k-points) on 4 vCPUs (Intel Xeon), summing to 2.0 min.", "r²SCAN+U+rVV10 single point, 25 runs: from 6 s (12 atoms, 96 k-points, spin-polarised, light settings) to 86 s (24 atoms, 128 k-points, spin-polarised) on 16 vCPUs, summing to 7.5 min.", "r²SCAN+U+rVV10 search for the lowest filling of the orbitals, 2 runs (12 atoms, 9 k-points, spin-polarised, light settings): 42 s to 5.3 min each on 4 vCPUs (Intel Xeon).", "r²SCAN+U+rVV10 relaxation, 2 runs (12 atoms, spin-polarised): 29 s (108 k-points, 2 steps) and 43 s (100 k-points, 7 steps) on 16 vCPUs (Intel Xeon).", "r²SCAN+U+rVV10 single point with band energies, 2 runs (12 atoms, 256 k-points, spin-polarised): 12 s (bands at 5 k-points) and 19 s (bands at 180 k-points) on 16 vCPUs (AMD EPYC).", "Together these used 3.0 vCPU-hours."]}}